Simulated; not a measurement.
{"formula": "Cs2NaSc3F12", "space_group": "R-3m", "property": "Bader charges", "method": {"name": "r²SCAN, with Bader's analysis of the density", "program": "our DFT code", "known_error": "In our tests on over 100 crystals, our DFT code's and VASP's mean charges of an element differed by 0.01 e in the median, and by about 0.3 e at most, in perchlorates, where our DFT code's match a calculation with all the electrons."}, "notes": ["A Bader charge is not an oxidation state: in a salt it's usually smaller, and in an alloy it also counts how the atoms share the space.", "Our own script averages the atoms' charges, and gives any maximum of the density on a bond between two like atoms of a non-metal or metalloid to those atoms.", "The remaining notes are on the crystal's structure and ground state.", "The gap of a halide in r²SCAN is typically 25 to 35% too narrow, by our tests."], "structure": {"cell": {"a": 7.749, "c": 18.716}, "sites": [["Cs", "6c", 0, 0, 0.368], ["Na", "3a", 0, 0, 0], ["Sc", "9d", 0.5, 0, 0.5], ["F", "18h", 0.1264, 0.8736, 0.1789], ["F", "18h", 0.1479, 0.8521, 0.9374]], "relaxed_in": "r²SCAN", "starting_structure": "a calculated one from the Alexandria database"}, "values": {"mean_charges_e": {"Cs": 0.95, "Na": 0.91, "Sc": 2.25, "F": -0.8}, "mean_basin_volumes_Å3": {"Cs": 41.8, "Na": 8.2, "Sc": 8.0, "F": 17.2}}, "ground_state": {"method": "r²SCAN", "program": "our DFT code", "energy_above_hull_meV_per_atom": 22, "magnetic_order": "none"}, "run_times": {"this_property": ["Our DFT code, r²SCAN single point with Bader charges (18 atoms, 5×5×5 k-mesh): 26 s on 4 vCPUs (Intel Xeon)."]}}